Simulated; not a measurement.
{"formula": "AgSnO(AsO4)", "space_group": "C2/c", "property": "lattice thermal conductivity", "of": {"temperature_K": 600}, "method": {"name": "the phonons' Boltzmann equation with three-phonon, four-phonon and isotope scattering, and wave-like tunnelling between branches, on forces from r²SCAN", "program": "The DFT code, phono3py 4.13 and FourPhonon 1.3, with our own scripts for the force constants", "known_error": "In our tests near 300 K, some in PBEsol, crystals that were too anharmonic for this method or had imaginary modes came out at 0.3 to 4 times the measured value."}, "notes": ["The crystal is taken as perfectly ordered, and any mixing of its elements on one kind of site, as in a solid solution, would usually lower the conductivity, and greatly if their masses differ widely.", "Wavevectors q are in the reciprocal axes of the conventional cell.", "The values leave out spin–orbit coupling.", "The remaining notes are on the crystal's structure and ground state.", "r²SCAN puts Cu's and Ag's filled d levels too high, so such a compound's gap is typically 0.8 to 1.5 eV too narrow, and can close."], "caution": "Some of these results are doubtful; see the notes after them.", "values": {"conductivity_W_per_m_K": null}, "structure": {"cell": {"a": 6.998, "b": 9.05, "c": 7.32, "beta": 114.95}, "sites": [["Ag", "4e", 0, 0.3321, 0.25], ["Sn", "4a", 0, 0, 0], ["As", "4e", 0, 0.6819, 0.25], ["O", "4e", 0, 0.0788, 0.25], ["O", "8f", 0.1032, 0.2114, 0.6235], ["O", "8f", 0.1838, 0.4315, 0.9159]], "relaxed_in": "r²SCAN", "starting_structure": "a calculated one from the Alexandria database"}, "ground_state": {"method": "r²SCAN", "program": "dft", "energy_above_hull_meV_per_atom": 2, "magnetic_order": "none"}, "notes_on_the_results": {"notes": ["The conductivity isn't settled, since at 600 K the calculated widths of its phonons are on average 8.0% of their frequencies, and we trust this perturbation theory only up to 8%. Without four-phonon scattering, whose calculated rates are unsure once they are so high, the mean width would be 5.2%. The fitted force constants give no imaginary phonon.", "The solution itself came to 1.26 W/(m K), as a mean over directions. That and the figures below may be far off, and count as no values. In our tests, crystals that were too anharmonic mostly came out at 0.4 to 0.9 times their measured conductivities, but CuI at 4 times. The force constants were fitted to the forces in 86 randomly displaced supercells, with Born charges found by perturbation theory with r²SCAN.", "By direction, the solution came to 1.25 W/(m K) along a, 1.24 along b and 1.18 along c, and its principal values are 1.13, 1.24 and 1.41. The lowest lies 24° from c.", "The heat capacity is 2.89 MJ/(m³ K). In displacements as large as classical thermal motion's, the cubic forces are 23% of the harmonic ones. The strongest bonds set that figure, which says little of a loosely held atom. Over all the modes, most of which carry little heat, the phonons' widths are on average 8.0% of their frequencies, and would be 5.2% without four-phonon scattering. Four-phonon collisions make 34% of the scattering of those that carry the heat.", "Half of the heat is carried by phonons below 66 cm⁻¹, and nine tenths below 394, in a spectrum that reaches 891 and whose widest gap runs from 504 to 689. Half is carried by free paths of over 1.9 nm, in modes that hold 2.3% of the heat capacity. Half is carried by phonons that are faster than 2.0 km/s, and half by those that live longer than 1.1 ps. These medians follow whichever modes still carry the heat, so more scattering can raise them.", "By frequency, in steps of 100 cm⁻¹ from zero, the shares of the heat are 63, 16, 9, 3, 4, 0, 0 and 4%, with 2% above 800. By branch, counted from the lowest at each wavevector, the first 6 carry 16, 19, 12, 5, 4 and 4%, and the other 42 together 40%.", "These are the 8 modes with the largest shares of the heat on this mesh of 490 wavevectors, each with its number of equivalent wavevectors, its frequency, speed and lifetime, and their joint share: branch 3 at q = (0, 1/5, 0), ×2, 45 cm⁻¹, 6.0 km/s, 4.5 ps, 3.5%; branch 2 at q = (0, 0, 1/7), ×2, 23 cm⁻¹, 3.7 km/s, 9.1 ps, 2.4%; branch 1 at q = (0, 1/5, 1/7), ×4, 27 cm⁻¹, 2.7 km/s, 8.6 ps, 2.3%; branch 2 at q = (1/7, 0, −1/7), ×2, 24 cm⁻¹, 3.9 km/s, 7.3 ps, 2.2%; branch 2 at q = (1/7, 0, 0), ×2, 20 cm⁻¹, 2.6 km/s, 15 ps, 2.1%; branch 1 at q = (0, 0, 1/7), ×2, 14 cm⁻¹, 2.4 km/s, 18 ps, 2.0%; branch 2 at q = (0, 1/5, 0), ×2, 19 cm⁻¹, 2.5 km/s, 14 ps, 1.9%; branch 2 at q = (1/7, 1/5, −1/7), ×4, 32 cm⁻¹, 2.9 km/s, 5.3 ps, 1.6%. The modes nearest Γ also stand for the longer waves that the mesh misses, so their shares, and those of the lowest frequencies, depend on the mesh. The four-phonon rates are sampled at random, so the lifetime and share of a mode that is scattered mostly that way can be far off.", "It would be 37% higher without four-phonon scattering, the same with one isotope of each element, and the same by relaxation times, which treat every collision as resisting the flow. Tunnelling between modes gives 44% of it, or 0.55 W/(m K), which is left out of the shares of the heat above. Our own correction for the longest sound waves, which phono3py's mesh samples poorly, gives 7% of the conductivity. In grains of 100 nm, whose walls scatter every phonon, it is 1.20 W/(m K), or 95% as much. That includes 0.55 W/(m K) of tunnelling, which was calculated again with the walls' scattering added to the modes' widths. Of the heat in those grains, tunnelling aside, half is carried below 74 cm⁻¹ and nine tenths below 415, and the lowest three branches carry 43%. With tunnelling, the conductivity within such a grain is 1.19 W/(m K) along a, 1.19 along b and 1.14 along c. Tunnelling isn't calculated again for the mean values without four-phonon scattering and with one isotope of each element, but is held at 0.55 W/(m K).", "By the fitted force constants, the lowest optical mode at Γ is 45 cm⁻¹, moving the atoms mostly along c, with 92% of its kinetic energy on Ag; and the lowest mode of the waves that double the cell, at q = (1/2, 1/2, 0), is 33 cm⁻¹, moving the atoms mostly along c, with 74% of its kinetic energy on Ag and 13% on Sn. Under 40 cm⁻¹ the fit can be off by tens of cm⁻¹, and can hide a weak instability. A mode can be low because its atoms are heavy, so these shares needn't show which atom is held most loosely.", "At 600 K its phonons are strongly damped. Heat then also shifts their frequencies, which is left out, and can change the value by a third or more.", "A separate calculation of its harmonic spectrum, by frozen waves, found no imaginary mode at its own wavevectors."]}, "run_times": {"this_property": ["Drawing of randomly displaced supercells: 2 s on 4 vCPUs (AMD EPYC).", "r²SCAN single point, 88 runs: from 8 s (48 atoms, 12 k-points) to 31 s (80 atoms, 12 k-points) on 16 vCPUs (AMD EPYC), summing to 23 min.", "r²SCAN single point, 2 runs (48 atoms, 9 k-points): 18 to 19 s each on 4 vCPUs (Intel Xeon).", "r²SCAN DFPT permittivity and Born charges with their ground state (16 atoms, 120 k-points, further k-points of its own for the field's response): 76 s on 16 vCPUs (AMD EPYC).", "phono3py and FourPhonon, phonon Boltzmann transport with three-phonon scattering and randomly sampled four-phonon processes, after a fit of force constants to given forces (16 atoms, 490 three-phonon q-points): 7.5 min on 16 vCPUs (AMD EPYC).", "Together these used 8.5 vCPU-hours."]}}